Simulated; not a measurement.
{"formula": "Zr5TiGa3", "space_group": "P6_3/mcm", "property": "magnetic ground state among collinear orders", "method": {"name": "r²SCAN", "program": "dft", "known_error": "On metals with no moment on V to Ni or in an f shell in our tests, it told rightly whether a magnet has a net moment or is an antiferromagnet in 4 of 7, gave moments to 7 of 18 that have no magnetic order, and made weak magnets' moments several times too large. Its competing phases and elements may have used any of our builds. Put on one zero, their energies agreed within 0.13 meV per atom in nine of ten, but about one magnetic run in fifty ended in another state."}, "notes": ["The moments are spins alone, and a site's is that within a sphere whose radius is about 0.4 of its atom's shortest bond.", "r²SCAN can give a metal moments that are too large, or that the real one lacks, and can choose the wrong order."], "caution": "Some of these results are doubtful; see the notes after them.", "values": {"magnetic_order": "antiferromagnetic", "kind_of_order_is_decided_in_this_method": true, "net_moment_μB_per_formula_unit": 0.0, "site_moments_μB": {"Ti": [1.2, -1.2]}, "list_of_orders": [{"order": "the ground state's order (spins opposed in all of the Ti–Ti pairs at 2.89 Å and 2/3 at 8.37 Å)", "energy_meV_per_magnetic_atom": -3.3}, {"order": "spins opposed in all of the Ti–Ti pairs at 2.89 Å and none at 8.37 Å", "energy_meV_per_magnetic_atom": -0.9}, {"order": "parallel spins", "energy_meV_per_magnetic_atom": 0}, {"order": "spins opposed in none of the Ti–Ti pairs at 2.89 Å and 2/3 at 8.37 Å", "energy_meV_per_magnetic_atom": 11.2}]}, "structure": {"cell": {"a": 8.353, "c": 5.809}, "sites": [["Zr", "4d", "1/3", "2/3", 0], ["Zr", "6g", 0.3206, 0, 0.25], ["Ti", "2b", 0, 0, 0], ["Ga", "6g", 0.6584, 0, 0.25]], "relaxed_in": "r²SCAN", "starting_structure": "a calculated one from the Alexandria database"}, "ground_state": {"method": "r²SCAN", "program": "dft", "energy_above_hull_meV_per_atom": 47}, "notes_on_the_results": {"notes": ["By their coarse meshes of k-points, the list's energies can be several meV off.", "Spins are opposed in all of the Ti–Ti pairs at 2.90 Å. The spins form alternating (102) layers, 2.7 Å apart.", "This is the lowest state found from seven collinear starts. The list's distances and energies, per Ti, are from rougher runs with fewer k-points, on the structure relaxed from parallel spins. With the two compared states relaxed and with the full k-points, this state lies 15.1 meV per Ti below parallel spins. The list leaves out further states, from +40 up."]}}